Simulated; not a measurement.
{"formula": "ScPt9In2", "space_group": "P4/mmm", "property": "Bader charges", "method": {"name": "r²SCAN, with Bader's analysis of the density", "program": "our DFT code", "known_error": "In our tests on over 100 crystals, our DFT code's and VASP's mean charges of an element differed by 0.01 e in the median, and by about 0.3 e at most, in perchlorates, where our DFT code's match a calculation with all the electrons."}, "notes": ["Sites are numbered by element in the order of the structure's list, and are given only where an element's atoms differ by 0.05 e or more.", "A Bader charge is not an oxidation state: in a salt it's usually smaller, and in an alloy it also counts how the atoms share the space.", "Our own script averages the atoms' charges, and gives any maximum of the density on a bond between two like atoms of a non-metal or metalloid to those atoms.", "Electrons between the atoms, as in an electride, count as an atom's unless the density has a maximum there.", "The values leave out spin–orbit coupling."], "values": {"mean_charges_e": {"Sc": 1.72, "Pt": -0.44, "In": 1.13}, "charges_of_unlike_sites_e": {"Pt1": -0.5, "Pt2": -0.39, "Pt3": -0.41, "Pt4": -0.47}, "mean_basin_volumes_Å3": {"Sc": 9.1, "Pt": 17.5, "In": 12.8}}, "structure": {"cell": {"a": 4.002, "c": 12.007}, "sites": [["Sc", "1a", 0, 0, 0], ["Pt", "1c", 0.5, 0.5, 0], ["Pt", "2e", 0, 0.5, 0.5], ["Pt", "2h", 0.5, 0.5, 0.3319], ["Pt", "4i", 0, 0.5, 0.1634], ["In", "2g", 0, 0, 0.3335]], "relaxed_in": "r²SCAN", "starting_structure": "a calculated one from the Alexandria database"}, "ground_state": {"method": "r²SCAN", "program": "our DFT code", "energy_above_hull_meV_per_atom": 1, "magnetic_order": "none"}, "run_times": {"this_property": ["Our DFT code, r²SCAN single point with Bader charges (12 atoms, 432 k-points): 35 s on 4 vCPUs (AMD EPYC)."]}}